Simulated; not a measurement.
{"fragment": "F", "formula": "F", "covered_by": "F*, 8 in the cell, or 5.9 a nm²", "face": "Mo₃Si(110)", "about": "Part of a network of reactions for the thermal atomic layer deposition of Mo3Si on itself. The slab was cut from the crystal at rev-vdW-DF2's lattice (a = 4.891 Å), and is 6.7 Å thick, with its lowest 44% of atoms held and Si outermost. In rev-vdW-DF2 it had the lowest surface energy of 15 endings of 5 low-index faces that aren't polar, each in its smallest cell, at chemical potentials midway between those of the film's equilibria with its two neighbouring solids. In rev-vdW-DF2's tests of this slab with Cl, CO and an adatom, a finer k-mesh than the energies' moved an energy of adsorption by up to 0.008 eV (0.5%), a wider cell (where the site was the same) by 0.005 eV (0.3%), and more held layers by 0.05 eV (3.1%), where the percentages are of those energies' mean size.", "method": "Plane-wave PAW DFT in our DFT code. rev-vdW-DF2 made the structures and vibrations, from starts that learned potentials proposed, and r²SCAN+rVV10, optB88-vdW and RPBE are single points on those structures. optB88-vdW is close kin to rev-vdW-DF2, so their agreement shows little. RPBE has no dispersion, so it binds large fragments too weakly, to the slab and to each other. A star marks what is adsorbed. Energies are electronic, with no zero-point energy unless they say so. PET-MAD ran with D3 dispersion. The slab is Mo48Si24, with its lowest 32 atoms held, in a cell of 1.35 nm² by 22.5 Å, with a dipole correction. Its k-mesh is 2×2 shifted for structures and 3×3 shifted for energies, which are extrapolated from a Gaussian smearing of 0.2 eV. Each energy had a search for lower electronic states. rev-vdW-DF2's also tested for a magnet, and the other methods have spin only where it found one. In a bond or a structure the slab's atoms are marked (s) and the layer's (l), and z is from the slab's highest atom under the layer alone. Atoms count as bonded within 1.22 times the sum of their covalent radii plus 0.1 Å, and hollows of different stacking aren't told apart. Wavenumbers are with the slab held still, so by the reduced mass the stretch of a bond to one of its atoms is too low, by up to about half where that atom is much the lighter. The layer is held still too, so the stretch of a heavy atom's bond to one of its light atoms can be several times too low. The layer's copies are spectators, and whatever the equation names is added to them. Every structure has that same count, which stay whole on the slab but are arranged anew, and its energy is taken against the layer alone, as its own search arranged it, which needn't be the lowest way. What is added can squeeze the spectators into the rest of a small cell, which can cost more than on a wide face at this coverage. Only a metal atom that is added, bare or in a complex, may bond to spectators, and not if one of its ligands is their like. Any other bond to one counts as another species, and so as another step. Whether such a layer would form, or last at a process's temperature, isn't tested here.", "the_layer_alone_in_rev-vdW-DF2": {"copies_by_their_bonds": {"F to 1 Si": 8}}, "known_errors": ["Against 9 binding energies of H, O and small molecules on Ru, Rh and Ir, derived from measurements, the mean absolute error was 0.33 eV (29% of the mean size) in rev-vdW-DF2, 0.49 (43%) in r²SCAN+rVV10, 0.33 (29%) in optB88-vdW and 0.29 (25%) in RPBE. In rev-vdW-DF2, all of them were too strong. RPBE's error is mostly that of NH₃ and two alkanes, which it binds too weakly or not at all. In rev-vdW-DF2, 7 differences between them of over 0.2 eV (0.61 on average) were 25% off, and 100% had the right sign. So rev-vdW-DF2 missed our pass mark (0.2 eV and 25%, with differences under 50% off and 85% right in sign). Trends between faces are barely tested. No measured case had a halogen, a precursor or a large ligand, or was on Mo or a compound.", "That check is of clean faces. Among spectators only two values were checked, water's binding among O on Ru and CO's barrier to burning among O on Rh (with 0.44 of a layer, against the measured 0.5), and the mean absolute error was 0.18 eV (20% of the mean size) in rev-vdW-DF2, 0.33 (37%) in r²SCAN+rVV10, 0.18 (21%) in optB88-vdW and 0.27 (30%) in RPBE. These are too few for a pass.", "A lower arrangement may exist. A fragment that is no step's reactant has seldom had such a start.", "Of 161 random states and tops on covered faces, a search twice as long from another seed found one lower by over 0.1 eV for 29 (18%), by 1.12 eV at most, and only a higher one for 25. It found one for 1 of the 2 that had none.", "In 14 random cases with no spin in the narrower cells, VASP's r²SCAN+rVV10 gave the saddles' heights over their two ends within 0.008 eV of this program's on average (1.0% of their mean size), and 0.04 eV at worst."], "search": "The learned potential PET-MAD relaxed 60 starts, and then 32 changes to the lowest. Another learned potential relaxed the lowest again. DFT relaxed 5 of the proposed structures.", "reaction": "F(g) → F*", "its_energy_eV": {"covered": {"rev-vdW-DF2": -4.41, "r²SCAN+rVV10": -4.35, "optB88-vdW": -4.4, "RPBE": -3.78, "range": "0.63 eV, 15% of their mean size (0.06 eV without RPBE)", "signs": "agree"}, "clean": {"rev-vdW-DF2": -5.09, "r²SCAN+rVV10": -4.92, "optB88-vdW": -5.08, "RPBE": -4.7}}, "rise_from_the_clean_face_eV": {"rev-vdW-DF2": 0.68, "r²SCAN+rVV10": 0.57, "optB88-vdW": 0.68, "RPBE": 0.92, "range": "0.35 eV, 49% of their mean size (0.11 eV without RPBE)", "signs": "agree"}, "in_rev-vdW-DF2": {"bonded": "F to 1 Mo and 1 Si", "bonded_on_the_clean_face": "F to 1 Si", "bonds_to_the_slab_Å": {"F1–Si(s)": [1.68], "F1–Mo(s)": [2.44]}, "bader_charge_e": -0.85, "work_function_eV": {"the_layer_alone": 6.62, "with_it": 6.58}, "wavenumbers_cm-1": "124 231 530", "to_the_nearest_spectators_Å": ["F1–F(l) 2.49", "F1–F(l) 3.39", "F1–F(l) 3.79"], "structure_Å": "F1 0.00 0.00 1.12; Mo(s) 1.52 -0.08 -0.80; Si(s) -1.06 0.66 0.00; F(l) -2.03 1.43 1.12; F(l) -0.87 -3.24 1.58; F(l) 2.83 -2.48 1.59"}, "run_times": ["a search for a fragment's layers with the learned potential PET-MAD (104 atoms): 5,550 s on 16 vCPUs (AMD EPYC).", "anneals by molecular dynamics, and relaxations with a learned potential, and not DFT (80 atoms): 135 s on one shared H100.", "relaxations with a learned potential, and not DFT, 2 runs (80 to 81 atoms): 1 to 2 s each on one shared H100.", "rev-vdW-DF2 relaxation of a slab in our DFT code, 9 runs (80 to 81 atoms): 57 to 219 s each on 16 vCPUs (AMD EPYC, Intel Xeon).", "rev-vdW-DF2 single point on a slab in our DFT code, with a search for lower electronic states, 4 runs (80 to 81 atoms): 29 to 615 s each on 16 vCPUs (AMD EPYC, Intel Xeon).", "a search for a fragment's poses with the learned potential PET-MAD (73 atoms): 41 s on 16 vCPUs (AMD EPYC).", "a search for a fragment's poses among spectators with the learned potential PET-MAD (81 atoms): 143 s on 16 vCPUs (AMD EPYC).", "r²SCAN+rVV10 single point on a slab in our DFT code, with a search for lower electronic states, 2 runs (80 to 81 atoms): 204 to 319 s each on 16 vCPUs (AMD EPYC, Intel Xeon).", "optB88-vdW single point on a slab in our DFT code, with a search for lower electronic states, 2 runs (80 to 81 atoms): 53 to 58 s each on 16 vCPUs (AMD EPYC).", "RPBE single point on a slab in our DFT code, with a search for lower electronic states, 2 runs (80 to 81 atoms): 33 to 60 s each on 16 vCPUs (AMD EPYC).", "rev-vdW-DF2 force constants of an adsorbate by finite differences in our DFT code (81 atoms): 73 s on 16 vCPUs (AMD EPYC)."]}